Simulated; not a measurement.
{"formula": "CuAg5", "space_group": "C2/m", "property": "Bader charges", "method": {"name": "r²SCAN, with Bader's analysis of the density", "program": "our DFT code", "known_error": "In our tests on over 100 crystals, our DFT code's and VASP's mean charges of an element differed by 0.01 e in the median, and by about 0.3 e at most, in perchlorates, where our DFT code's match a calculation with all the electrons."}, "notes": ["A Bader charge is not an oxidation state: in a salt it's usually smaller, and in an alloy it also counts how the atoms share the space.", "Our own script averages the atoms' charges, and gives any maximum of the density on a bond between two like atoms of a non-metal or metalloid to those atoms.", "Electrons between the atoms, as in an electride, count as an atom's unless the density has a maximum there."], "values": {"mean_charges_e": {"Cu": 0.11, "Ag": -0.02}, "mean_basin_volumes_Å3": {"Cu": 13.3, "Ag": 17.0}}, "structure": {"cell": {"a": 9.508, "b": 2.871, "c": 7.891, "beta": 114.25}, "sites": [["Cu", "2a", 0, 0, 0], ["Ag", "2c", 0, 0, 0.5], ["Ag", "4i", 0.3327, 0, 0.6794], ["Ag", "4i", 0.3423, 0, 0.1584]], "relaxed_in": "r²SCAN", "starting_structure": "a calculated one from the Open Quantum Materials Database"}, "ground_state": {"method": "r²SCAN", "program": "our DFT code", "energy_above_hull_meV_per_atom": 56, "magnetic_order": "none"}, "notes_on_the_results": {"notes": ["The remaining notes are on the crystal's structure and ground state.", "Another structure of this formula, one from OQMD in space group P4/mmm, lies 12 meV per atom below the crystal."]}, "run_times": {"this_property": ["Our DFT code, r²SCAN single point with Bader charges (6 atoms, 972 k-points): 90 s on 4 vCPUs (Intel Xeon)."]}}